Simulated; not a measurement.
{"formula": "Li2MgVO4", "space_group": "P2/m", "property": "magnetic ground state among collinear orders", "method": {"name": "r²SCAN+U (U = 1 eV on V)", "program": "dft", "known_error": "On oxides and halides with a U in our tests, it told rightly whether a magnet has a net moment or is an antiferromagnet in 158 of 184, missed measured ordered moments by 0.3 μB on average, and gave an order to 10 of 11 that really have none. Its competing phases and elements may have used any of our builds. Put on one zero, their energies agreed within 0.13 meV per atom in nine of ten, but about one magnetic run in fifty ended in another state."}, "notes": ["The moments are spins alone, and a site's is that within a sphere whose radius is about 0.4 of its atom's shortest bond.", "A label such as O1 counts that element's sites, in the structure's order.", "A U can give moments to a compound with one d electron that really has none, as it does the metal SrVO₃, and VO₂, whose ions really pair."], "caution": "Some of these results are doubtful; see the notes after them.", "values": {"magnetic_order": "antiferromagnetic", "kind_of_order_is_decided_in_this_method": true, "net_moment_μB_per_formula_unit": 0.0, "site_moments_μB": {"V": [0.77, -0.77], "O1": [0.03, -0.03]}, "list_of_orders": [{"order": "the ground state's order (spins opposed in all of the V–V pairs at 2.96 Å, half at 5.02 Å, half at 5.83 Å, all at 5.87 Å and none at 5.92 Å)", "energy_meV_per_magnetic_atom": -12.5}, {"order": "spins opposed in all of the V–V pairs at 2.96 Å, 1/4 at 5.02 Å, 3/4 at 5.83 Å, half at 5.87 Å and none at 5.92 Å", "energy_meV_per_magnetic_atom": -12.2}, {"order": "spins opposed in all of the V–V pairs at 2.96 Å, all at 5.02 Å, none at 5.83 Å, none at 5.87 Å and none at 5.92 Å", "energy_meV_per_magnetic_atom": -12.1}, {"order": "spins opposed in all of the V–V pairs at 2.96 Å, half at 5.02 Å, half at 5.83 Å, none at 5.87 Å and none at 5.92 Å", "energy_meV_per_magnetic_atom": -12.0}, {"order": "parallel spins", "energy_meV_per_magnetic_atom": 0}]}, "structure": {"cell": {"a": 5.032, "b": 2.938, "c": 5.027, "beta": 108.44}, "sites": [["Li", "1a", 0, 0, 0], ["Li", "1e", 0.5, 0.5, 0], ["Mg", "1f", 0, 0.5, 0.5], ["V", "1g", 0.5, 0, 0.5], ["O", "2m", 0.2643, 0, 0.7194], ["O", "2n", 0.2662, 0.5, 0.2676]], "relaxed_in": "r²SCAN+U (U = 1 eV on V)", "starting_structure": "a calculated one from the Alexandria database"}, "ground_state": {"method": "r²SCAN+U", "program": "dft", "energy_above_hull_meV_per_atom": 43}, "notes_on_the_results": {"notes": ["By their coarse meshes of k-points, the list's energies can be several meV off.", "Spins are opposed in all of the V–V pairs at 2.94 Å. The spins form alternating (110) layers, 2.5 Å apart.", "This is the lowest state found from 13 collinear starts. The list's distances and energies, per V, are from rougher runs with fewer k-points, on the structure relaxed from parallel spins. With the two compared states relaxed and with the full k-points, this state lies 16.9 meV per V below parallel spins. The list leaves out further states, from −12.0 up.", "The electrons with a U may settle in several states, and this is the lowest that a search found in this cell."]}}